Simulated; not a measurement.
{"formula": "La6Zn5In", "space_group": "Cmmm", "property": "plasma frequency and Fermi velocity", "method": {"name": "r²SCAN", "program": "The DFT code and BoltzTraP2 26.3.1", "known_error": "In our tests on 28 metals, its plasma frequencies missed the measured ones by 13% in the median and were mostly too high, most of all in the magnets Fe and FeSn, at 1.7 and 2.6 times the measured."}, "notes": ["BoltzTraP2 interpolated the bands from 14034 irreducible k-points. The sums over the Fermi surface are at 300 K, without spin–orbit coupling. The plasma frequency is Drude's, unscreened. All electrons are taken to have one mean free path λ, which isn't calculated. Correlations that make electrons heavier are left out."], "structure": {"cell": {"a": 5.36, "b": 16.1, "c": 7.582}, "sites": [["La", "4k", 0, 0, 0.2372], ["La", "8n", 0, 0.3292, 0.2424], ["Zn", "2b", 0.5, 0, 0], ["Zn", "4i", 0, 0.1653, 0], ["Zn", "4j", 0, 0.1642, 0.5], ["In", "2c", 0.5, 0, 0.5]], "relaxed_in": "r²SCAN", "starting_structure": "a calculated one from the Alexandria database"}, "values": {"plasma_frequency_eV": 3.26, "rms_fermi_velocity_1e5_m_per_s": 3.19, "resistivity_times_mean_free_path_1e-16_ohm_m2": 17.2, "lowest_plasma_frequency_eV": 3.17, "highest_plasma_frequency_eV": 3.41, "resistivity_times_mean_free_path_along_best_axis_1e-16_ohm_m2": 15.0, "resistivity_times_mean_free_path_along_worst_axis_1e-16_ohm_m2": 18.9}, "ground_state": {"method": "r²SCAN", "program": "dft", "energy_above_hull_meV_per_atom": 20, "magnetic_order": "none"}, "notes_on_the_results": {"notes": ["The plasma frequency is 3.41 eV along c, 3.21 along b and 3.17 along a, with a root mean square of 3.26. On their own k-mesh, these sums have 1.09 states per eV and atom at the Fermi level.", "The resistivity times λ is 15.0 × 10⁻¹⁶ Ω m² along c, 18.3 along a and 18.9 along b, with a harmonic mean of 17.2."]}, "run_times": {"this_property": ["r²SCAN single point with band energies, 22 runs (12 atoms, 144 k-points): from 15 s (bands at 50 k-points) to 2.0 min (bands at 1,881 k-points) on 16 vCPUs (AMD EPYC), summing to 25 min.", "BoltzTraP2, band interpolation and Boltzmann transport, 5 runs (12 atoms): from 5 s (8 bands, 50 irreducible k-points) to 22 s (9 bands, 1,881 irreducible k-points) on 4 vCPUs (AMD EPYC), summing to 44 s.", "BoltzTraP2, band interpolation and Boltzmann transport, 2 runs (12 atoms, 10 bands): 2.3 min (5,213 irreducible k-points) and 12 min (14,034 irreducible k-points) on 32 vCPUs.", "Together these used 15 vCPU-hours."]}}